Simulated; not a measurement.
{"material": "amorphous Co₇₅B₂₀Ti₅", "nominal_atomic_percent": {"B": 20.0, "Co": 75.0, "Ti": 5.0}, "how_its_cells_were_made": "The learned potential PET-OMat-S 1.0 cooled 4 melts of about 100 atoms (starting temperature 2300 to 2700 K) at 64 to 74 K/ps, with its pressure corrected to DFT's, to 45% of their starting temperature, and then to 300 K in a few ps. VASP, in r²SCAN at one k-point, with collinear spin from a ferromagnetic start, then relaxed each glass's atoms and volume at 0 K. So fast a quench leaves more disorder than a real glass has, and the composition may really crystallise or unmix.", "cell": "Number 1 of 4. One cell's values scatter about the glass's.", "atoms_in_the_cell": {"B": 20, "Co": 74, "Ti": 5}, "structure": {"method": "A learned potential's quench, relaxed in r²SCAN by VASP.", "cubic_cell_side_angstrom": 9.96, "positions_angstrom": {"B": [[2.18, 0.07, 2.72], [2.12, 7.47, 5.92], [3.12, 4.08, 2.2], [4.66, 1.63, 1.78], [8.05, 5.51, 8.5], [6.38, 3.78, 6.05], [9.92, 5.63, 9.0], [9.54, 3.65, 6.63], [2.45, 3.94, 0.37], [3.52, 0.07, 8.97], [0.41, 5.96, 2.29], [8.32, 7.91, 0.53], [2.42, 7.49, 0.55], [4.54, 5.22, 2.17], [6.28, 0.54, 6.42], [9.62, 8.72, 1.43], [5.22, 8.42, 0.42], [1.52, 9.18, 6.38], [6.48, 2.85, 9.65], [0.02, 9.26, 7.46]], "Co": [[3.12, 2.98, 6.98], [8.09, 4.57, 5.35], [5.11, 2.26, 5.47], [6.47, 4.72, 1.68], [3.74, 4.48, 8.62], [4.55, 3.49, 0.67], [3.69, 8.08, 9.24], [4.6, 6.16, 0.38], [3.05, 2.09, 9.29], [8.26, 5.86, 0.48], [9.71, 2.71, 2.01], [9.48, 9.48, 9.41], [1.71, 6.76, 3.97], [0.36, 7.11, 0.46], [7.97, 9.41, 7.28], [1.7, 0.59, 7.87], [7.72, 1.95, 5.84], [3.52, 5.26, 3.88], [6.25, 1.03, 3.8], [0.15, 7.77, 6.0], [8.62, 4.66, 2.63], [2.95, 3.01, 4.46], [2.41, 5.9, 1.77], [4.83, 3.24, 3.08], [5.67, 9.75, 1.92], [7.96, 7.14, 5.3], [3.53, 9.88, 1.16], [2.5, 2.22, 1.8], [5.43, 3.12, 7.81], [7.01, 3.25, 3.86], [0.41, 0.51, 1.75], [6.67, 2.25, 1.69], [6.52, 7.36, 1.55], [9.47, 5.6, 7.02], [2.4, 8.95, 4.51], [8.36, 1.28, 0.53], [1.07, 2.43, 6.18], [2.79, 0.93, 5.71], [6.27, 4.84, 9.25], [1.27, 4.24, 3.12], [6.76, 5.76, 6.88], [3.43, 8.7, 6.96], [9.64, 5.9, 4.34], [1.06, 3.93, 8.24], [5.51, 9.18, 8.2], [7.07, 9.38, 9.88], [6.3, 8.17, 3.78], [7.92, 9.49, 2.27], [9.64, 3.15, 4.5], [6.97, 1.36, 8.25], [9.88, 0.42, 5.76], [8.42, 3.53, 9.95], [4.08, 7.08, 5.24], [4.77, 6.51, 7.72], [4.44, 4.67, 5.98], [1.57, 8.26, 2.18], [1.71, 9.41, 9.94], [7.79, 3.68, 7.63], [1.35, 7.82, 8.16], [0.53, 4.57, 0.72], [7.63, 9.57, 5.01], [6.57, 7.21, 9.04], [5.24, 1.22, 9.83], [4.86, 9.59, 5.15], [8.62, 1.33, 3.54], [3.8, 0.94, 3.5], [2.12, 5.85, 9.38], [8.76, 7.17, 2.52], [4.39, 1.04, 7.41], [8.84, 7.43, 8.36], [1.23, 1.49, 3.84], [6.08, 7.98, 6.34], [2.64, 6.05, 7.19], [0.78, 2.06, 9.92]], "Ti": [[1.53, 4.8, 5.65], [9.34, 1.67, 7.92], [4.05, 7.72, 2.6], [9.83, 8.94, 3.83], [6.13, 5.75, 3.99]]}}, "density": {"method": "The volume that VASP's r²SCAN gave after the learned potential's quench.", "known_error": "Against 31 measured amorphous metals it was 3% high on average, and its root-mean-square error in a change was 9%.", "g_per_cm3": 8.09}}